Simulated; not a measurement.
{"formula": "HfPt4Al3", "space_group": "R-3m", "property": "optical response and colour of a metal", "method": {"name": "r²SCAN", "program": "dft", "known_error": "In our tests on 21 metals, its reflectance near 633 nm missed the measured one by 4 percentage points in the median, but by 19 to 28 in copper, TiN and AuAl₂, and in an earlier test by 38 in VN."}, "notes": ["The spectrum is that of independent particles, without local fields or spin–orbit coupling. The free electrons' damping isn't calculated, but taken as 0.1 eV. The transitions between bands are smeared by 0.1 eV, and their lifetimes, which would smooth peaks and dips, are left out.", "A reflectance is a flat surface's at normal incidence, and the colour is that of its mirror reflection in daylight. They and ε are means over polarisations. The film is free-standing and has that mean ε, and the sunlight is AM1.5G. The sphere is far smaller than the wavelength, and a value for a range is a mean over photon energy. The dip is the lowest clear local minimum from 390 to 750 nm, and its place is only rough.", "The lowest plasmon is taken as the first energy at which ε₁ rises through zero with an ε₂ under 2, or under 5 if that zero is sharp. The strongest peak of energy loss can lie far higher. Over 8 eV ε₁ often grazes zero, so the plasmon can be many eV wide, and another zero could have counted. Its energy hasn't been tested against measurement."], "structure": {"cell": {"a": 4.259, "c": 23.865}, "sites": [["Hf", "3a", 0, 0, 0], ["Pt", "6c", 0, 0, 0.1315], ["Pt", "6c", 0, 0, 0.3955], ["Al", "3b", 0, 0, 0.5], ["Al", "6c", 0, 0, 0.2479]], "relaxed_in": "r²SCAN", "starting_structure": "a calculated one from the Alexandria database"}, "values": {"unscreened_plasma_energy_of_free_electrons_eV": 4.91, "least_unscreened_plasma_energy_over_polarisations_eV": 4.28, "polarisation_of_plasmon_and_onset": "across c", "lowest_plasmon_eV": 20.46, "interband_onset_eV": null, "reflectance_percent": {"450 nm": 49, "550 nm": 58, "633 nm": 65, "650 nm": 65}, "permittivity_at_633_nm": {"ε1": -9.6, "ε2": 17}, "dip_in_reflectance": {"wavelength_nm": 400, "reflectance_percent": 37}, "interband_ε2": {"0.5 eV": 54, "0.75 eV": 45, "1 eV": 46, "1.25 eV": 38, "1.5 eV": 27, "2 eV": 16, "3 eV": 7.9, "5 eV": 6.7}, "plasmonic_quality_−ε1/ε2_at_633_nm": 0.56, "colour_CIELAB": {"L*": 81, "a*": 1, "b*": 10, "C*": 10}, "sunlight_absorbed_by_an_opaque_piece_percent": 37, "daylight_through_a_10_nm_film_percent": 29, "width_of_hyperbolic_range_eV": 0.0, "absorption_of_a_small_sphere_in_water_um2_per_um3": {"400 to 700 nm": 21, "700 to 1350 nm": 4.2}, "mean_interband_ε2_from_800_to_2500_nm": 41}, "ground_state": {"method": "r²SCAN", "program": "dft", "energy_above_hull_meV_per_atom": 107, "magnetic_order": "none"}, "notes_on_the_results": {"notes": ["The free electrons' plasma energy is 4.91 eV (5.2 across c and 4.3 along c). The plasmon is given for light polarised across c, where the crystal conducts best. That polarisation's ε₁ first rises through zero at 2.91 eV, but with an ε₂ of 7.2 that is too damped to count as a plasmon. The lowest zero that is sharp, or has little loss, is the plasmon at 20.46 eV.", "Up to 8 eV, the mean ε₂ of the transitions between bands has a local peak of 10 at 4.0 eV. For light polarised across c, the ε₂ of the transitions between bands is already over 1 at 0.3 eV, the lowest energy that is looked at, so no onset is given. A clear window, in which it stays under 1 just above the plasmon, is looked for only where the plasmon lies under 5 eV.", "At 633 nm, by axis, ε is −12 + 16i across c and −4.1 + 19i along c. Depending on the polarisation, it reflects 68% across c and 57% along c, a contrast of 11 points.", "Between 0.5 and 5 eV, a small sphere of it in water absorbs with its most prominent peak at 2.91 eV, where its cross-section for each volume is 33 μm² per μm³ and ε is 0.02 + 7.2i for the polarisation that absorbs most. By 5 eV that cross-section has risen further, to 65. The sphere's plasmon needs ε₁ near −3.5 and a small ε₂.", "From 2.91 eV to 4.46 eV, ε₁ is negative for one polarisation and positive for another, and that is the widest of several such stretches. But to count as hyperbolic it has to be larger in size than ε₂ in both, and no such range is 0.05 eV wide. Within that stretch it comes nearest at 3.36 eV, where ε is 4.7 + 10i across c and −3.5 + 9.3i along c."]}, "run_times": {"this_property": ["r²SCAN single point with independent-particle optics (8 atoms, 500 k-points, 119 bands, k·p interpolation between the k-points): 69 s on 4 vCPUs (Intel Xeon)."]}}